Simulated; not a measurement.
{"formula": "MnSnRuO6", "space_group": "P4_2nm", "property": "band gap and magnetic moments under pressure", "method": {"name": "r²SCAN+U (U = 1.7 eV on Mn), from cells of slightly less and more volume with the shape and atoms relaxed, at 0 K", "program": "dft", "known_error": "In our tests of r²SCAN on nine mostly stiff crystals without moments, the gap's dE/d ln V was on average 1.0 eV from the measured one and its dE/dP 7 meV per GPa, though a soft crystal's error per GPa can be many times that, and those tests say nothing of a magnet's slopes."}, "notes": ["The slopes leave out spin–orbit coupling, which can change them.", "The remaining notes are on the crystal's structure and ground state.", "The magnetic orders were compared without spin–orbit coupling, which is strong on Ru, and can change which is lowest.", "r²SCAN+U can choose the wrong magnetic order, or give one to a crystal that really has none."], "caution": "Some of these results are doubtful; see the notes after them.", "values": {"gap_slope_with_pressure_meV_per_GPa": null, "gap_slope_with_log_volume_eV": null, "least_direct_gap_slope_with_log_volume_eV": null, "log_moment_slope_with_log_volume": 1.39, "hydrostatic_bulk_modulus_GPa": 208}, "structure": {"cell": {"a": 4.574, "c": 9.219}, "sites": [["Mn", "2a", 0, 0, 0], ["Sn", "2a", 0, 0, 0.3329], ["Ru", "2a", 0, 0, 0.6663], ["O", "4c", 0.1839, 0.1839, 0.8387], ["O", "4c", 0.2007, 0.2007, 0.5031], ["O", "4c", 0.1961, 0.1961, 0.1583]], "relaxed_in": "r²SCAN+U (U = 1.7 eV on Mn)", "starting_structure": "a calculated one from the Alexandria database"}, "ground_state": {"method": "r²SCAN+U", "program": "dft", "energy_above_hull_meV_per_atom": 46, "band_gap_eV": 0.16, "band_gap_with_spin_orbit_eV": 0.17, "magnetic_order": "ferrimagnetic"}, "notes_on_the_results": {"notes": ["With 1% less and more volume (steps of 0.01 in ln V), and the shape and atoms relaxed, in the same magnetic order, the pressure changes by +2.17 and −1.99 GPa, which is a bulk modulus of 208 GPa. Each 1% of volume changes a by 0.41% and c by 0.18%.", "The r²SCAN+U gap changes by +70 meV when squeezed and by −78 meV when stretched. Those make no single slope. The squeezed side alone gives a dE/d ln V of −7.02 eV and the stretched side −7.81, and neither counts as a result.", "The least direct gap changes by +18 meV when squeezed and by −22 meV when stretched. Those make no single slope. The squeezed side alone gives a dE/d ln V of −1.84 eV and the stretched side −2.25, and neither counts as a result.", "The integral of the spin density's size, which is 0.60 μB per atom, changes by −1.26% when squeezed and by +1.52% when stretched, so d ln m/d ln V is 1.39. The net moment doesn't change.", "The remaining notes are on the crystal's structure and ground state.", "The crystal has moments on Ru, which has no U, and in our tests on such compounds so narrow a gap in r²SCAN+U was typically a seventh of HSE06's."]}, "run_times": {"this_property": ["r²SCAN+U relaxation in a fixed cell, 7 runs (18 atoms, 192 k-points, spin-polarised): from 20 s (1 step) to 67 s (4 steps) on 16 vCPUs, summing to 4.0 min.", "r²SCAN+U single point with band energies, 3 runs (18 atoms, 192 k-points, bands at 77 k-points, spin-polarised): 26 to 29 s each on 16 vCPUs (AMD EPYC), summing to 83 s.", "Together these used 86 vCPU-minutes."]}}